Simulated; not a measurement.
{"molecule": "ReBr2", "what": "The cross section and rate for the ionisation of rhenium dibromide by electrons, with its polarisability, in the gas", "formula": "Br2Re", "about": "Each species is calculated as one molecule in vacuum, in its lowest form found. Molecules are chosen to fill series, and some have never been made.", "series": ["The ions of MBr2, in the gas", "The ions of ReX2, in the gas", "The ions of ReBrₙ, in the gas"], "method": {"structure": "The lowest form found of the neutral, a sextet, from starts that the learned potential OrbMol-v2 proposed. It was relaxed in ωB97X-D3(BJ), in PySCF.", "cross_section": "The binary-encounter-Bethe (BEB) model of Kim and Rudd (Phys. Rev. A 50, 3954), a formula with no fitted constant, on the binding and kinetic energies of Hartree–Fock orbitals from PySCF 2.15.1. Those are in def2-TZVP. The level with the largest share (88%) of the orbital that ωB97X-D3(BJ)'s ion lacks is moved to ωB97M-V's vertical ionisation energy, as is any that lies above that, and the others keep Hartree–Fock's energies, which are often too deep. The rates depend strongly on those levels, so they're rougher than the peak. It's the total over all the ions that a collision gives, but leaves out excitation followed by autoionisation. Orbitals of like energies are listed together. Atoms beyond Ne have that basis uncontracted, and SBKJC core potentials, after Huo and Kim (Chem. Phys. Lett. 319, 576). Ionisation from those cores is left out.", "on_G₀W₀'s_levels": "The same sum, on ωB97X-D3(BJ)'s orbitals in that basis, with their binding energies from PySCF's G₀W₀ (density-fitted, by analytic continuation), and with no level moved. Each estimates a band of the photoelectron spectrum, without spin–orbit coupling, though beyond about 20 eV a real band often breaks up into satellites. Levels that DFT puts deeper than 40 eV only keep DFT's energies, and are marked so. A level's make-up is Löwdin's, in the free atoms' orbitals. Each spin has levels of its own, which only roughly stand for the ion's multiplets.", "dipole_and_polarisability": "ωB97M-V without its VV10 term, in PySCF, with all electrons in x2c-TZVPPall and diffuse functions. The polarisability is the electronic part alone, from the dipole in small static fields."}, "checks_against_measurements": ["On 1 measured peak cross section of a transition metal's compound, BEB on Hartree–Fock's levels is off by 0.30 Å² (2.0%), but that is too few to judge. BEB on G₀W₀'s levels is off by 9.7%.", "The rates, and the cross sections away from the peak, aren't checked.", "On 23 measured first photoelectron bands of transition metals' compounds (mostly closed shells), G₀W₀ is off by a mean of 0.25 eV (2.6%) and at most 0.7 eV, which passes the limit of 5% that was set beforehand. Their deeper levels aren't checked.", "On 16 measured polarisabilities (of hydrides, halides, three metallocenes and OsO4), ωB97M-V is off by a mean of 0.31 Å³ (3.6%), which passes the limit of 6% that was set beforehand, as do its trends. It had no case like this one, so this counts as unchecked."], "vertical_ionisation_energy_eV": {"ωB97M-V": 9.19, "PBE0-D3(BJ)": 8.97, "r²SCAN-D4": 8.79, "B2GP-PLYP-D3(BJ)": 9.0, "CCSD(T)": 9.05}, "Hartree–Fock_orbitals_[binding_eV,kinetic_eV,electrons]": [[10.1, 30.0, 2, "moved to the ionisation energy"], [11.3, 17.1, 2], [11.6, 17.3, 4], [11.8, 20.7, 1], [11.9, 28.9, 1], [12.0, 20.7, 1], [13.8, 20.1, 1], [13.9, 51.0, 2], [14.8, 40.6, 2], [15.0, 28.5, 1], [27.6, 13.8, 4], [55.2, 54.5, 3], [63.3, 52.5, 3], [99.0, 40.2, 1], [104.6, 38.8, 1]], "BEB_cross_section_Å²": {"10 eV": 0.137, "12 eV": 0.684, "15 eV": 2.85, "20 eV": 6.28, "30 eV": 10.1, "50 eV": 12.7, "70 eV": 12.9, "100 eV": 12.2, "200 eV": 9.28, "500 eV": 5.3, "1000 eV": 3.18}, "its_peak": {"eV": 62, "Å²": 12.9}, "BEB_rate_coefficient_for_Maxwellian_electrons_m³_per_s": {"kT = 2 eV": {"value": 4.6e-16, "with_the_methods'_highest_and_lowest_ionisation_energies": [4.6e-16, 5.2e-16]}, "kT = 3 eV": {"value": 3.6e-15, "with_the_methods'_highest_and_lowest_ionisation_energies": [3.6e-15, 3.9e-15]}, "kT = 5 eV": {"value": 2.2e-14, "with_the_methods'_highest_and_lowest_ionisation_energies": [2.2e-14, 2.3e-14]}, "kT = 10 eV": {"value": 1e-13, "with_the_methods'_highest_and_lowest_ionisation_energies": [1e-13, 1.1e-13]}}, "on_G₀W₀'s_levels": {"G₀W₀_levels_[binding_eV,kinetic_eV,electrons,make-up]": [[9.1, 36.7, 2, "62% Br 4p, 37% Re 5d"], [10.7, 17.2, 2, "99% Br 4p"], [10.8, 30.9, 1, "47% Re 6s, 46% Re 5d"], [11.1, 18.0, 4, "91% Br 4p"], [11.4, 20.9, 2, "98% Br 4p"], [11.5, 50.0, 2, "99% Re 5d"], [12.6, 32.6, 2, "62% Re 5d, 38% Br 4p"], [13.1, 21.1, 1, "71% Br 4p"], [13.8, 25.5, 1, "61% Br 4p, 26% Re 5d"], [23.5, 14.4, 2, "99% Br 4s"], [24.0, 13.8, 2, "86% Br 4s"], [51.8, 54.2, 3, "100% Re 5p", "DFT's"], [55.3, 53.2, 3, "100% Re 5p", "DFT's"], [90.4, 40.6, 1, "99% Re 5s", "DFT's"], [93.0, 40.1, 1, "99% Re 5s", "DFT's"]], "BEB_cross_section_Å²": {"10 eV": 0.131, "12 eV": 1.05, "15 eV": 3.76, "20 eV": 7.5, "30 eV": 11.7, "50 eV": 14.4, "70 eV": 14.5, "100 eV": 13.6, "200 eV": 10.3, "500 eV": 5.84, "1000 eV": 3.49}, "its_peak": {"eV": 62, "Å²": 14.6}, "BEB_rate_coefficient_for_Maxwellian_electrons_m³_per_s": {"kT = 2 eV": 5.9e-16, "kT = 3 eV": 4.6e-15, "kT = 5 eV": 2.7e-14, "kT = 10 eV": 1.2e-13}, "agreement": "Its first level, at 9.13 eV, is 2% below ωB97M-V's vertical ionisation energy without its spin–orbit shift. Its peak is 13% above that on Hartree–Fock's levels, and its rate at kT = 3 eV is 26% above theirs."}, "in_ωB97M-V": {"dipole_moment_D": 0.0, "mean_polarisability_Å³": 12.8}, "atoms_in_ωB97X-D3(BJ)_Å": "Re 0.000 0.000 0.000; Br -1.255 -2.023 -0.435; Br 1.255 2.023 0.435", "run_times": ["ωB97X-D3(BJ) relaxations of a neutral species, with its vibrations, and its single points in four functionals and with spin–orbit coupling, and its ions at that structure, its Hartree–Fock orbitals and its dipole in small fields, in PySCF (3 atoms): 887 s on 4 vCPUs (AMD EPYC).", "ωB97X-D3(BJ) single points of a neutral and its cation, with the neutral's Hartree–Fock orbitals and G0W0 levels, in PySCF (3 atoms): 73 s on 4 vCPUs (AMD EPYC)."]}